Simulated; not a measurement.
{"formula": "YTiO3Br", "space_group": "C2/m", "property": "refractive index and optical absorption", "method": {"name": "r²SCAN by independent particles, moved to HSE06's gap, without excitons, local fields, phonons or spin–orbit coupling", "program": "dft", "known_error": "In our tests on 54 crystals with direct gaps over 1.2 eV, it missed the refractive index measured below the gap by 3% on average, while Abbe numbers were about a quarter too high, and absorption near the edge was often only half the measured."}, "notes": ["The onsets share the error of HSE06's gap. In our tests on 35 oxides of early transition metals to which it gave over 4 eV, HSE06's gap was always wider than the measured one, mostly an edge of absorption, by 1.0 eV on average.", "Coordinates of k are in the reciprocal axes of the conventional cell.", "The remaining notes are on the crystal's structure and ground state.", "In a wide-gap oxide of Ti, V, Nb, Ta, Mo or W, the gap in r²SCAN is typically 0 to 15% below the measured edge of absorption, by our tests."], "caution": "Some of these results are doubtful; see the notes after them.", "structure": {"cell": {"a": 9.83, "b": 3.91, "c": 10.25, "beta": 106.34}, "sites": [["Y", "4i", 0.2236, 0, 0.2183], ["Ti", "4i", 0.3803, 0, 0.5658], ["O", "4i", 0.1691, 0, 0.4387], ["O", "4i", 0.3447, 0, 0.7348], ["O", "4i", 0.4241, 0, 0.381], ["Br", "4i", 0.109, 0, 0.9]], "relaxed_in": "r²SCAN", "starting_structure": "a guess, made by putting other elements into another crystal's structure, and relaxing or resizing it with learned potentials"}, "values": {"refractive_index_at_long_wavelengths": 2.07, "electronic_permittivity": 4.28, "refractive_index_at_589_nm": 2.12, "refractive_index_at_589_nm_by_polarisation": {"at 40° from c": 2.09, "along b": 2.1, "at 24° from a": 2.17}, "birefringence_at_long_wavelengths": 0.074, "birefringence_at_589_nm": 0.083, "abbe_number": 28, "onset_of_direct_absorption_at_1_per_μm_eV": 4.36, "onset_above_band_gap_eV": 0.0, "onset_of_direct_absorption_at_10_per_μm_eV": 5.03, "direct_absorption_at_589_nm_per_μm": 0, "efficiency_of_an_ideal_solar_cell_0.5_μm_thick_by_direct_absorption_percent": 0.0}, "ground_state": {"method": "r²SCAN", "program": "dft", "energy_above_hull_meV_per_atom": 0, "magnetic_order": "none"}, "notes_on_the_results": {"notes": ["Every transition is moved up by 1.02 eV, which makes the least direct gap 4.35 eV, as in HSE06. That is also its band gap.", "The transition across r²SCAN's least direct gap, at a point near k = (0.58, 0, −0.58), is weak: its Kane energy 2|p|²/m is 0.11 eV, as a mean over polarisations. The first transition at that point whose mean Kane energy is 1 eV or more lies 2.33 eV higher.", "Some polarisation reaches 1 per μm at 4.35 eV, and at 4.92 eV all of them do, a spread of 0.57 eV. The first polarisation lies along b and the last at 40° from a, 90° apart.", "Up to 11 eV, the mean ε₂, smoothed by 0.1 eV, has peaks of 4.0 at 5.6 eV and 7.2 at 8.6 eV.", "Spin–orbit coupling, which is left out, narrows the least direct gap by 0.15 eV, and may move the onsets by as much."]}, "run_times": {"this_property": ["HSE06 single point with band energies (12 atoms, 30 k-points, bands at 6 k-points): 30 s on 16 vCPUs (Intel Xeon).", "r²SCAN single point with independent-particle optics (12 atoms, 98 k-points, 108 bands, k·p interpolation between the k-points): 99 s on 4 vCPUs (Intel Xeon).", "r²SCAN single point with independent-particle optics (12 atoms, 98 k-points, 1 k-point for the optics, 41 empty bands): 22 s on 4 vCPUs (Intel Xeon).", "Together these used 16 vCPU-minutes."]}}